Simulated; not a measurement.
{"formula": "Mn(PO4)(OH)", "space_group": "P-1", "property": "a calculation that gave no result", "of": {"calculation": "magnetocrystalline anisotropy", "settings": {"functional": "r2SCAN", "self-consistent": false}}, "method": {"name": "magnetocrystalline anisotropy, for the crystal as relaxed in r²SCAN+U (U = 1.7 eV on Mn)", "program": "dft"}, "notes": ["The remaining notes are on the crystal's structure and ground state.", "In our tests on oxides, the gap in r²SCAN with a U missed measured ones by 0.5 eV on average, and was about as often too wide as too narrow.", "r²SCAN+U can choose the wrong magnetic order, or give one to a crystal that really has none."], "structure": {"cell": {"a": 5.094, "b": 5.094, "c": 7.023, "alpha": 106.29, "beta": 107.32, "gamma": 100.7}, "sites": [["Mn", "1a", 0, 0, 0], ["Mn", "1b", 0, 0, 0.5], ["H", "2i", 0.3102, 0.9294, 0.3028], ["P", "2i", 0.3231, 0.6742, 0.7553], ["O", "2i", 0.1096, 0.6876, 0.8689], ["O", "2i", 0.1032, 0.9103, 0.2547], ["O", "2i", 0.2461, 0.3721, 0.5935], ["O", "2i", 0.3193, 0.8931, 0.6383], ["O", "2i", 0.3694, 0.2467, 0.0848]], "relaxed_in": "r²SCAN+U (U = 1.7 eV on Mn)", "starting_structure": "a calculated one from the Alexandria database"}, "ground_state": {"method": "r²SCAN+U", "program": "dft", "energy_above_hull_meV_per_atom": 9, "magnetic_order": "ferromagnetic"}, "notes_on_the_results": {"notes": ["The anisotropy is not settled, since spin–orbit coupling cants the spins or mixes the levels too strongly for second variation to hold. Second variation gives K = 0.088 MJ/m³, which isn't given as a value. Spin–orbit coupling is added to the collinear state by second variation. In r²SCAN the spin moments within atomic spheres are Mn1 2.50, Mn2 2.51 μB. This calculation leaves out the U, so its moments and gap differ from the ground state's. The net spin moment gives μ₀M = 0.44 T. Without spin–orbit coupling, and on a rough k-mesh, the gap is about 1.7 eV. The finest k-mesh has 600 points, with 96 empty bands and a smearing of 0.05 eV.", "The remaining notes are on the crystal's structure and ground state.", "The gap depends on the magnetic order: on the k-points of the final runs in r²SCAN+U, an order with opposed spins at +1.1 meV per Mn has a gap about 0.3 eV wider than the given order's."]}, "run_times": {"this_calculation": ["r²SCAN single point with force-theorem magnetic anisotropy, 2 runs (16 atoms, 75 k-points, spin-polarised): 13 s and 69 s (600-point k-mesh for the non-self-consistent bands) on 16 vCPUs (AMD EPYC).", "pymatgen, Ewald sums of magnetic dipoles: 1 s on 4 vCPUs (AMD EPYC).", "Together these used 22 vCPU-minutes."]}}